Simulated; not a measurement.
{"formula": "Cd4Be3Si3O12Se", "space_group": "P-43n", "property": "orbital make-up of the electronic states", "method": {"name": "r²SCAN, with Löwdin's projections of the states", "program": "our DFT code", "known_error": "In our tests on 61 crystals, our DFT code and VASP agreed within 0.05 eV on a centre and 1 point on a share nine times in ten, but another choice of orbitals often changes a share by 10 to 60% of itself, and typically moves a centre by 0.1 eV, or by 0.3 for an early metal's d and 0.7 for a metal's p."}, "notes": ["Our DFT code projects the states on free atoms' orbitals, made orthogonal by Löwdin's method, and our own script averages over energy, so counts and shares are approximate.", "A shell's centre is the mean energy of the middle 80% of its filled states, over all its element's atoms, and its marks are the means around their 10% and 90% points. Its count includes its share of the bonds, so a formally empty shell has one too.", "What a shell has below the lowest energy that is counted, as in the 2s bands of N, O and F, is left out, so its count can be short.", "In our tests against measurement (in arXiv:1505.05245 and arXiv:2007.11150), r²SCAN put the d states of Zn and Cd 1.6 to 3.2 eV too high.", "Energies are from the valence-band top, and states are counted down to −12 eV, or −17 for Cd 4d. A shell may have gaps between its marks, so its centre is a mean and needn't be a level. Weight in a distant band can pull a mark far out, and the centre too.", "The shares of the highest filled and the lowest empty state are means over any states that are degenerate with them. Those within 0.3 eV can differ, since a flatter band nearby can outweigh that state.", "These states are calculated without spin–orbit coupling, which would split Se 4p.", "The remaining notes are on the crystal's structure and ground state.", "The gap in r²SCAN is typically 20 to 30% too narrow, by our tests."], "caution": "Some of these results are doubtful; see the notes after them.", "values": {"filled_shells": {"Cd 4d": {"electrons_per_atom": 9.9, "centre_eV": -6.12, "lower_mark_eV": -6.6, "upper_mark_eV": -4.4}, "Si 3p": {"electrons_per_atom": 0.9, "centre_eV": -3.76, "lower_mark_eV": -5.8, "upper_mark_eV": -1.6}, "O 2p": {"electrons_per_atom": 5.2, "centre_eV": -2.33, "lower_mark_eV": -5.6, "upper_mark_eV": -0.3}, "Se 4p": {"electrons_per_atom": 5.1, "centre_eV": -0.77, "lower_mark_eV": -3.7, "upper_mark_eV": 0.0}}, "shares_within_0.3_eV_of_the_valence_band_top_percent": {"O 2p": 68, "Se 4p": 24, "Cd 4d": 5, "the rest": 3}, "shares_within_0.3_eV_of_the_conduction_band_bottom_percent": {"O 2p": 9, "Se 4p": 1, "the rest": 90}, "shares_of_the_highest_filled_state_percent": {"O 2p": 56, "Se 4p": 34, "Cd 4d": 6, "the rest": 4}, "shares_of_the_lowest_empty_state_percent": {"O 2p": 7, "the rest": 93}}, "structure": {"cell": {"a": 8.516}, "sites": [["Cd", "8e", 0.1767, 0.1767, 0.1767], ["Be", "6c", 0.25, 0.5, 0], ["Si", "6d", 0.25, 0, 0.5], ["O", "24i", 0.0679, 0.3552, 0.645], ["Se", "2a", 0, 0, 0]], "relaxed_in": "r²SCAN", "starting_structure": "a calculated one from the Materials Project"}, "ground_state": {"method": "r²SCAN", "program": "our DFT code", "energy_above_hull_meV_per_atom": 0, "magnetic_order": "none"}, "notes_on_the_results": {"notes": ["The rest of the states lies in shells that aren't named, such as most elements' outer s, or in no orbital, as between the atoms. At the conduction-band bottom it is so large that the named shells are a poor description. Most metals' empty p shells aren't projected on, so their neighbours' counts and shares take in part of that weight."]}, "run_times": {"this_property": ["Our DFT code, r²SCAN single point with density of states (46 atoms, 3×3×3 k-mesh, 7×7×7 k-mesh for the density of states): 67 s on 16 vCPUs (AMD EPYC)."]}}